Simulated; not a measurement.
{"formula": "Hf0.762Pt0.238Se2", "space_group": "P-3m1", "property": "random alloy", "of": {"alloy": "Hf1-xPtxSe2", "x": 0.238}, "method": {"name": "r²SCAN+rVV10 on a special quasirandom cell of 63 atoms, at 0 K and without the entropy of mixing; the gap is HSE06's without spin–orbit coupling, from that cell's highest filled level to its lowest empty one", "program": "The DFT code, and icet 4.0 for the arrangement", "known_error": "In our tests on nine compounds of Pd, Pt or Ir without moments, none an oxide, fluoride or chloride, HSE06 missed the measured gap by 0.3 eV on average, either way."}, "notes": ["The gap is that of one small arrangement, whose outermost levels may lie on a few atoms, so it can differ in a larger cell.", "Spin–orbit coupling is left out, which may narrow the gap.", "The distances are means over each shared site's 6 nearest atoms.", "The formation energy is relative to hcp Hf, fcc Pt and trigonal Se.", "Our list of phases has no other structure of this formula, so none was compared."], "caution": "Some of these results are doubtful; see the notes after them.", "structure": {"cell": {"a": 3.701, "c": 6.218}, "sites": [[{"Hf": 0.762, "Pt": 0.238}, "1a", 0, 0, 0], ["Se", "2d", "1/3", "2/3", 0.2485]], "relaxed_in": "r²SCAN+rVV10", "starting_structure": "one between the relaxed HfSe2 and PtSe2, both begun in the structure of HfSe2, which is a calculated one from the Materials Project"}, "values": {"band_gap_eV": 1.14, "mixing_energy_meV_per_atom": 46.9, "interaction_parameter_eV_per_shared_site": 0.775, "formation_energy_eV_per_atom": -1.236, "net_spin_moment_μB_per_atom": 0.0, "density_g_per_cm3": 7.67, "volume_Å3_per_atom": 24.58, "volume_above_vegards_law_percent": 1.4, "mean_nearest_neighbour_distances_Å": {"Hf–Se": 2.67, "Pt–Se": 2.55}}, "ground_state": {"method": "r²SCAN+rVV10", "program": "dft", "energy_above_hull_meV_per_atom": 47}, "notes_on_the_results": {"notes": ["Neither end member was found to have moments, and the cell was started with parallel spins on Pt. Another cell, which was started without spin, gave a mixing energy of 46.9 meV per atom, at x = 0.238. No other start was tried, so a lower state may exist.", "The cell ended with next to no moment.", "The structure is the supercell's average, in HfSe2's symmetry, and the atoms lie up to 0.22 Å from its sites. A learned potential took the relaxation's first steps, and DFT finished it."]}, "run_times": {"this_property": ["r²SCAN+rVV10 single point, 8 runs (3 atoms): from 4 s (196 k-points) to 8 s (700 k-points, spin-polarised, light settings) on 4 vCPUs, summing to 46 s.", "r²SCAN+rVV10 single point, 2 runs (63 atoms, 80 k-points): 5.5 to 6.0 min each on 16 vCPUs (AMD EPYC).", "r²SCAN+rVV10 relaxation, 6 runs (3 atoms): from 5 s (245 k-points, 4 steps) to 17 s (600 k-points, 3 steps) on 4 vCPUs, summing to 61 s.", "r²SCAN+rVV10 relaxation, 4 runs: from 15 s (3 atoms, 3,888 k-points, 6 steps) to 11 min (63 atoms, 36 k-points, spin-polarised, 7 steps) on 16 vCPUs (AMD EPYC), summing to 27 min.", "r²SCAN+rVV10 single point with band energies, 5 runs (3 atoms): from 6 s (320 k-points, bands at 30 k-points) to 12 s (320 k-points, bands at 207 k-points) on 4 vCPUs, summing to 43 s.", "r²SCAN+rVV10 single point with band energies, 5 runs: from 9 s (3 atoms, 864 k-points, bands at 1,251 k-points) to 8.2 min (63 atoms, 18 k-points, bands at 69 k-points) on 16 vCPUs (AMD EPYC), summing to 21 min.", "r²SCAN+rVV10+SOC single point with band energies (3 atoms, 196 k-points, bands at 10 k-points): 5 s on 4 vCPUs (AMD EPYC).", "r²SCAN+rVV10+SOC single point with band energies (3 atoms, 196 k-points, with a search for the band edges over many further k-points): 3 s on 16 vCPUs (AMD EPYC).", "The learned potential PET-MAD, first guess at the structure, which DFT may not use (3 atoms): 11 s on 4 vCPUs (AMD EPYC).", "The learned potential PET-OMat, relaxations of the shaken end members, with the choice of their supercell (63 atoms): 22 s on 4 vCPUs (AMD EPYC).", "icet and the learned potential PET-OMat, search for a special quasirandom structure, and its relaxation to start DFT from (63 atoms): 42 s on 4 vCPUs (AMD EPYC).", "HSE06 single point with band energies (63 atoms, 4 k-points, bands at 3 k-points): 6.4 min on 32 vCPUs (AMD EPYC).", "HSE06 single point (63 atoms, 4 k-points): 28 min on 32 vCPUs (AMD EPYC).", "Together these used 34 vCPU-hours.", "Of these, the runs added for a random alloy's supercell (methods run: r²SCAN+rVV10, a learned potential, HSE06) used 34 vCPU-hours.", "A calculation may also rest on runs that weren't added for it.", "Its runs, timed or not, include those on its pure end members."]}}